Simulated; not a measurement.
{"formula": "Hg2P2O7·2H2O", "space_group": "P-1", "property": "effective masses", "method": {"name": "r²SCAN without spin–orbit coupling or phonons, as the bare bands' conductivity masses, averaged over each edge's carriers at 300 K", "program": "The DFT code and BoltzTraP2 26.3.1", "known_error": "We have no test on bands as narrow as its holes', whose masses depend strongly on the functional, and whose real carriers often hop as small polarons, while in our tests the electrons' masses of 12 semiconductors were 8% off HSE06's."}, "notes": ["A carrier's mass is the harmonic mean over directions.", "The distance to the next band is the least at one k-point, among the states within 0.1 eV of the edge.", "Spin–orbit coupling on its heavy atoms can change the masses markedly.", "Values are capped at 50 mₑ. A heavier mass is only rough, and the interpolation's noise can make it far too light.", "Coordinates of k are in the reciprocal axes of the conventional cell.", "The remaining notes are on the crystal's structure and ground state.", "The gap in r²SCAN is typically 20 to 30% too narrow, by our tests."], "values": {"electron_mass_mₑ": 0.52, "electron_masses_by_direction_mₑ": {"at 20° from the normal to the ab plane": 0.48, "at 22° from [1−11]": 0.53, "at 16° from [110]": 0.58}, "electron_density_of_states_mass_mₑ": 0.51, "effective_density_of_conduction_states_at_300_K_per_cm3": 9.2e+18, "conduction_bottom_at": "Γ", "distance_to_the_next_conduction_band_eV": 1.43, "hole_mass_mₑ": 8.0, "hole_masses_by_direction_mₑ": {"at 7° from c": 3.8, "at 14° from the normal to the bc plane": 10, "at 6° from the normal to the ac plane": "over 50"}, "hole_density_of_states_mass_mₑ": 11, "effective_density_of_valence_states_at_300_K_per_cm3": 9.1e+20, "valence_top_at": "zone-boundary point k = (0.5, 0, 0)", "distance_to_the_next_valence_band_eV": 0.06}, "structure": {"cell": {"a": 6.949, "b": 7.444, "c": 7.968, "alpha": 84.65, "beta": 75.13, "gamma": 72.69}, "sites": [["Hg", "2i", 0.1938, 0.2275, 0.0246], ["Hg", "2i", 0.2571, 0.6398, 0.255], ["H", "2i", 0.1737, 0.279, 0.5143], ["H", "2i", 0.189, 0.1088, 0.6444], ["H", "2i", 0.2051, 0.0384, 0.3721], ["H", "2i", 0.4246, 0.9646, 0.2493], ["P", "2i", 0.2244, 0.5351, 0.6875], ["P", "2i", 0.3306, 0.7965, 0.86], ["O", "2i", 0.0072, 0.4321, 0.2269], ["O", "2i", 0.1171, 0.1725, 0.555], ["O", "2i", 0.1622, 0.7646, 0.018], ["O", "2i", 0.2718, 0.4866, 0.4975], ["O", "2i", 0.2746, 0.7331, 0.694], ["O", "2i", 0.2783, 0.9738, 0.2605], ["O", "2i", 0.3109, 0.0068, 0.8211], ["O", "2i", 0.3613, 0.3874, 0.7841], ["O", "2i", 0.4526, 0.315, 0.1316]], "relaxed_in": "r²SCAN", "starting_structure": "a measured one from the Crystallography Open Database"}, "ground_state": {"method": "r²SCAN", "program": "dft", "energy_above_hull_meV_per_atom": 5, "magnetic_order": "none"}, "notes_on_the_results": {"notes": ["Holes, whose edge lies at the zone-boundary point k = (0.5, 0, 0): 3.81 mₑ at 7° from c, 10.4 at 14° from the normal to the bc plane and 57 at 6° from the normal to the ac plane, with a harmonic mean of 7.98. Their density-of-states mass, with all bands and valleys, is 10.9 mₑ. At the edge's own wavevector, the next band lies 0.26 eV lower. Among the states within 0.1 eV of the edge, that vertical distance falls to about 0.06 eV."]}, "run_times": {"this_property": ["r²SCAN single point with band energies, 6 runs (34 atoms, 36 k-points): from 11 s (bands at 1 k-point) to 36 s (bands at 320 k-points) on 16 vCPUs (AMD EPYC), summing to 2.8 min.", "BoltzTraP2, band interpolation and Boltzmann transport (34 atoms, 6 bands, 582 irreducible k-points): 6 s on 4 vCPUs (Intel Xeon).", "Together these used 45 vCPU-minutes."]}}